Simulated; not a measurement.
{"formula": "La2MgRh3Si4", "space_group": "P-4m2", "property": "relaxed structure and formation energy", "method": {"name": "r²SCAN", "program": "dft", "known_error": "On alloys and other crystals with few anions or none in our tests, it missed measured formation enthalpies by 0.05 eV per atom and volumes by 1.5% on average. Its competing phases and elements may have used any of our builds. Put on one zero, their energies agreed within 0.13 meV per atom in nine of ten, but about one magnetic run in fifty ended in another state."}, "notes": ["A learned potential took the relaxation's first steps, and DFT finished it. No distortion of lower symmetry was looked for, except any that an order of spins or orbitals brings, so the crystal may be unstable against one.", "The hull is built from a list of measured and predicted phases of these elements, in the same method. Most of those were relaxed by a learned potential and then loosely by DFT, which in a few left the potential's cell as it was.", "In our tests the cohesive energies of 22 transition metals missed by 0.4 eV per atom on average, and a compound carries its elements' errors in proportion.", "The states at the Fermi level are averaged over about 0.1 eV.", "A label such as Rh1 counts that element's sites, in the structure's order.", "The formation energy is relative to double hcp La, hcp Mg, fcc Rh and diamond Si.", "Our list of phases has no other structure of this formula, so none was compared."], "values": {"formation_energy_eV_per_atom": -0.894, "energy_above_hull_meV_per_atom": 85, "cohesive_energy_eV_per_atom": 5.35, "band_gap_eV": 0.0, "states_at_fermi_level_per_eV_per_atom": 0.58, "unenhanced_sommerfeld_coefficient_mJ_per_K2_per_mol_of_atoms": 1.38, "density_g_per_cm3": 6.52, "volume_Å3_per_atom": 18.43, "magnetic_order": "none", "dimensions_of_bonding": 3, "is_polar": false, "nearest_neighbours_Å": {"Rh–Si": 2.43, "Mg–Si": 2.6, "La–Si": 3.22}, "neighbours": {"La": "8 Si (4 at 3.22 and 4 at 3.24 Å), 6 Rh (4 at 3.25 and 2 at 3.41 Å) and 2 Mg at 3.41 Å", "Mg": "4 Si at 2.60 Å, 4 Rh at 3.00 Å and 4 La at 3.41 Å", "Rh1": "4 Si at 2.60 Å, 4 Mg at 3.00 Å and 4 La at 3.41 Å", "Rh2": "5 Si (4 at 2.43 and 1 at 2.44 Å) and 4 La at 3.25 Å", "Si1 and Si2": "4 Rh at 2.43 Å, 4 Si at 3.00 Å and 4 La at 3.24 Å", "Si3": "3 Rh (1 at 2.44 and 2 at 2.60 Å), 2 Mg at 2.60 Å and 4 La at 3.22 Å"}, "shortest_distances_of_other_pairs_Å": {"Rh–Rh": 3.83}, "lowest_mixture_of_other_formulas": [{"formula": "LaRh2Si2", "space_group": "I4/mmm", "share_of_atoms": 0.75, "formation_energy_eV_per_atom": -1.129, "structure_is_from": "the Materials Project"}, {"formula": "LaMg2Si2", "space_group": "P4/mmm", "share_of_atoms": 0.25, "formation_energy_eV_per_atom": -0.527, "structure_is_from": "the Materials Project"}], "energy_above_that_mixture_meV_per_atom": 85}, "structure": {"cell": {"a": 4.239, "c": 10.257}, "sites": [["La", "2g", 0, 0.5, 0.2606], ["Mg", "1a", 0, 0, 0], ["Rh", "1b", 0.5, 0.5, 0], ["Rh", "2g", 0, 0.5, 0.6159], ["Si", "1c", 0.5, 0.5, 0.5], ["Si", "1d", 0, 0, 0.5], ["Si", "2g", 0, 0.5, 0.8533]], "relaxed_in": "r²SCAN", "before_relaxation": {"source": "a calculated one from the Alexandria database", "space_group": "P-4m2", "cell": {"a": 4.253, "c": 10.276}, "sites": [["La", "2g", 0, 0.5, 0.262], ["Mg", "1a", 0, 0, 0], ["Rh", "1b", 0.5, 0.5, 0], ["Rh", "2g", 0, 0.5, 0.6169], ["Si", "1c", 0.5, 0.5, 0.5], ["Si", "1d", 0, 0, 0.5], ["Si", "2g", 0, 0.5, 0.8536]]}}, "notes_on_the_results": {"notes": ["No lower state came from starting with parallel or opposed spins."]}, "run_times": {"relaxation_and_ground_state": ["The learned potential PET-MAD, first guess at the structure, which DFT may not use (10 atoms): 12 s on 4 vCPUs (Intel Xeon).", "r²SCAN single point, 8 runs (10 atoms): from 6 s (196 k-points, light settings) to 21 s (486 k-points) on 4 vCPUs, summing to 1.8 min.", "r²SCAN single point, 3 runs (20 atoms, spin-polarised, light settings): from 13 s (98 k-points) to 20 s (128 k-points) on 16 vCPUs (AMD EPYC), summing to 48 s.", "r²SCAN relaxation (10 atoms, 196 k-points, 6 steps): 15 s on 4 vCPUs (AMD EPYC).", "r²SCAN single point with band energies (10 atoms, 256 k-points, bands at 126 k-points): 9 s on 16 vCPUs (AMD EPYC).", "Together these used 24 vCPU-minutes."]}}